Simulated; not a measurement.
{"formula": "CsPbCrCl6", "space_group": "P312", "property": "relaxed structure and formation energy", "method": {"name": "r²SCAN+U+rVV10 (U = 1 eV on Cr)", "program": "dft", "known_error": "On oxides and halides with a U in our tests, it missed measured formation enthalpies by 0.03 eV per atom and volumes by 2% on average. Its competing phases and elements may have used any of our builds. Put on one zero, their energies agreed within 0.13 meV per atom in nine of ten, but about one magnetic run in fifty ended in another state."}, "notes": ["A learned potential took the relaxation's first steps, and DFT finished it. No distortion of lower symmetry was looked for, except any that an order of spins or orbitals brings, so the crystal may be unstable against one.", "The values with spin–orbit coupling rest on a further run, with no atom moved and the spins started along c. All the others leave it out. In our tests on four compounds of Pb, formation energies lay 0.12 eV per atom below measured enthalpies on average without the coupling, and 0.03 below with it.", "The hull is built from a list of measured and predicted phases of these elements, in the same method. Most of those were relaxed by a learned potential and then loosely by DFT, which in a few left the potential's cell as it was.", "The energies of the metals with a U, and of O₂, F₂ and Cl₂, each have a shift that is fitted to measured formation enthalpies.", "The formation energy is relative to bcc Cs, fcc Pb, Cr's fitted energy and Cl₂'s fitted energy.", "Our list of phases has no other structure of this formula, so none was compared.", "Its gap is called direct or indirect in the zone of the magnetic cell, which is twice as large as the crystal's primitive cell and folds its bands.", "In our tests on five chlorides and bromides, the gap in r²SCAN with a U was up to 1.5 eV too narrow.", "r²SCAN+U+rVV10 can choose the wrong magnetic order, or give one to a crystal that really has none."], "values": {"formation_energy_eV_per_atom": -1.568, "energy_above_hull_meV_per_atom": 86, "band_gap_eV": 2.51, "gap_is_direct": false, "least_direct_gap_eV": 2.53, "density_g_per_cm3": 3.29, "volume_Å3_per_atom": 33.93, "magnetic_order": "antiferromagnetic", "kind_of_order_is_decided_in_this_method": true, "net_moment_μB_per_formula_unit": 0.0, "formation_energy_with_spin_orbit_eV_per_atom": -1.533, "band_gap_with_spin_orbit_eV": 2.48, "dimensions_of_bonding": 3, "is_polar": false, "nearest_neighbours_Å": {"Cr–Cl": 2.37, "Pb–Cl": 2.87, "Cs–Cl": 3.42}, "neighbours": {"Cs": "6 Cl at 3.42 Å [CsCl₆ octahedron, angles 81 to 107°]", "Pb": "6 Cl at 2.87 Å [PbCl₆ octahedron, angles 71 to 98°]", "Cr": "6 Cl at 2.37 Å [CrCl₆ octahedron]", "Cl": "1 Cr at 2.37 Å, 1 Pb at 2.87 Å (Cr–Cl–Pb 99°) and 1 Cs at 3.42 Å"}, "lowest_mixture_of_other_formulas": [{"formula": "Cs3Cr2Cl9", "space_group": "P6_3/mmc", "share_of_atoms": 0.518, "formation_energy_eV_per_atom": -1.889, "structure_is_from": "the Materials Project"}, {"formula": "PbCl2", "space_group": "Pnma", "share_of_atoms": 0.333, "formation_energy_eV_per_atom": -1.389, "structure_is_from": "the Materials Project"}, {"formula": "CrCl3", "space_group": "R-3", "share_of_atoms": 0.148, "formation_energy_eV_per_atom": -1.428, "structure_is_from": "the Materials Project"}], "energy_above_that_mixture_meV_per_atom": 86}, "structure": {"cell": {"a": 6.936, "c": 7.329}, "sites": [["Cs", "1a", 0, 0, 0], ["Pb", "1d", "1/3", "2/3", 0.5], ["Cr", "1f", "2/3", "1/3", 0.5], ["Cl", "6l", 0.3938, 0.0552, 0.6909]], "relaxed_in": "r²SCAN+U+rVV10 (U = 1 eV on Cr)", "before_relaxation": {"source": "a calculated one from the Alexandria database", "space_group": "P312", "cell": {"a": 7.049, "c": 7.461}, "sites": [["Cs", "1a", 0, 0, 0], ["Pb", "1d", "1/3", "2/3", 0.5], ["Cr", "1f", "2/3", "1/3", 0.5], ["Cl", "6l", 0.3989, 0.0565, 0.6877]]}}, "notes_on_the_results": {"notes": ["The lowest orders that were compared lie within 1 meV per magnetic atom of each other, so in this method the crystal would order only below about 10 K, if at all, unless other pairs of spins couple more strongly.", "Through its 6 Cl, Pb shares edges with 3 Cr. Through its 6 Cl, Cr shares edges with 3 Pb. That count leaves out Cs.", "Occupations of the d shells' natural orbitals, out of 1 for each spin, with U = 1 eV on Cr: Cr, majority 0.98 × 3, 0.36 × 2 and minority 0.25 × 2, 0.08 × 3."]}, "run_times": {"relaxation_and_ground_state": ["The learned potential PET-OMat, first guess at the structure, which DFT may not use (9 atoms): 12 s on 4 vCPUs (AMD EPYC).", "r²SCAN+U+rVV10 single point, 4 runs (9 atoms): from 15 s (4×4×4 k-mesh, light settings) to 32 s (150 k-points, spin-polarised) on 4 vCPUs (Intel Xeon), summing to 81 s.", "r²SCAN+U+rVV10 single point, 5 runs (spin-polarised): from 11 s (9 atoms, 192 k-points) to 28 s (18 atoms, 32 k-points, light settings) on 16 vCPUs, summing to 96 s.", "r²SCAN+U+rVV10 relaxation (9 atoms, 48 k-points, spin-polarised, 6 steps): 24 s on 16 vCPUs (Intel Xeon).", "r²SCAN+U+rVV10 single point with band energies, 3 runs (18 atoms, spin-polarised): from 13 s (12 k-points, bands at 12 k-points) to 78 s (96 k-points, bands at 48 k-points) on 16 vCPUs, summing to 2.5 min.", "r²SCAN+U+rVV10+SOC single point with band energies (18 atoms, 12 k-points, bands at 12 k-points): 54 s on 16 vCPUs (Intel Xeon).", "Together these used 93 vCPU-minutes."]}}